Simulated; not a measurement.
{"series": "The coherent twin boundary on (1 1 1) in zinc-blende BAs, by normal strain", "what_changes": "the normal strain", "about": "These values are gathered from the members' own records, and the series may have further members that aren't given here. A pair of members is compared in the methods that have both. The methods disagree on it if two put it in opposite orders, each by more than any stated margin, and it's otherwise too close to tell if one is within that margin. Signs are counted likewise. A percentage is null where the mean size is within the margin. Agreement between methods doesn't show that they're right.", "quantities": [{"quantity": "the fault's energy, in mJ/m²", "methods_and_checks": [{"for": ["−3% of normal strain", "+3% of normal strain"], "about": "r²SCAN relaxed a member in the DFT code, with plane waves and PAW, and any other functional is a single point on that structure, scaled to its own volume but for HSE06 and TASK. The strain lies along the normal, with the plane's lattice held. Every functional's energy is at r²SCAN's constant normal stress, and counts the work done against that, which is most of the strain's effect, so their agreement on it says little. Against measured intrinsic, I2 and single Shockley faults in 20 semiconductors, the median error was 10% (6 mJ/m²) in r²SCAN, 11% in HSE06, 18% in PBEsol and 29% in LDA. r²SCAN missed by a factor of 1.7 to 4.6 in ZnO, where it was low, and in GaN, InN, BeO, ZnS and ZnSe, where it was high. Other stackings' energies weren't checked. The effect of strain or of carriers hasn't been checked against measurements."}, {"for": ["none"], "about": "r²SCAN relaxed a member in the DFT code, with plane waves and PAW, and any other functional is a single point on that structure, scaled to its own volume but for HSE06 and TASK. Against measured intrinsic, I2 and single Shockley faults in 20 semiconductors, the median error was 10% (6 mJ/m²) in r²SCAN, 11% in HSE06, 18% in PBEsol and 29% in LDA. r²SCAN missed by a factor of 1.7 to 4.6 in ZnO, where it was low, and in GaN, InN, BeO, ZnS and ZnSe, where it was high. Other stackings' energies weren't checked."}], "members": [{"member": "−3% of normal strain", "r2SCAN": 44.1, "HSE06": 40.8, "PBEsol": 25.1, "LDA": 25.1}, {"member": "none", "r2SCAN": 15.9, "HSE06": 14.4, "PBEsol": -0.3, "LDA": -1.0}, {"member": "+3% of normal strain", "r2SCAN": -1.4, "HSE06": -1.8, "PBEsol": -14.8, "LDA": -16.3}], "agreement": {"margin": 2.0, "all methods": {"on_each_member's_sign": {"agree": 1, "disagree": 0, "too_close_to_tell": 2}, "on_each_pair's_order": {"agree": 3, "disagree": 0}}, "HSE06 against r2SCAN": {"on_each_member's_sign": {"agree": 2, "disagree": 0, "too_close_to_tell": 1}, "on_each_pair's_order": {"agree": 3, "disagree": 0}, "mean_difference": -1.73, "mean_absolute_difference_as_percent_of_the_mean_size": 8.5, "mean_absolute_difference_in_changes_between_members_as_percent_of_their_mean_size": 6.4}, "PBEsol against r2SCAN": {"on_each_member's_sign": {"agree": 1, "disagree": 0, "too_close_to_tell": 2}, "on_each_pair's_order": {"agree": 3, "disagree": 0}, "mean_difference": -16.2, "mean_absolute_difference_as_percent_of_the_mean_size": 79.2, "mean_absolute_difference_in_changes_between_members_as_percent_of_their_mean_size": 12.3}, "LDA against r2SCAN": {"on_each_member's_sign": {"agree": 1, "disagree": 0, "too_close_to_tell": 2}, "on_each_pair's_order": {"agree": 3, "disagree": 0}, "mean_difference": -16.9, "mean_absolute_difference_as_percent_of_the_mean_size": 82.7, "mean_absolute_difference_in_changes_between_members_as_percent_of_their_mean_size": 9.0}}}, {"quantity": "the narrowing of the gap in the repeated cell, in eV", "methods_and_checks": [{"for": ["−3% of normal strain", "+3% of normal strain"], "about": "Repeating the fault confines an edge that it doesn't bind, which lessens a narrowing or makes it negative. A lone fault has no such part. r²SCAN relaxed a member in the DFT code, with plane waves and PAW, and any other functional is a single point on that structure, scaled to its own volume but for HSE06 and TASK. Against 12 measured falls of an exciton's energy at stacking faults, HSE06's narrowing had a median error of 23% (0.03 eV). It was within 15% for six of seven faults in 4H-SiC and 78% too large for the (4,1) fault, and 31 to 52% too small in GaN, ZnO and GaAs. Other boundaries' levels weren't checked. Cells half as long again moved five narrowings by 0.02 eV (14%) on average, and more than doubled 3C-SiC's, which is polar. The effect of strain or of carriers hasn't been checked against measurements."}, {"for": ["none"], "about": "Repeating the fault confines an edge that it doesn't bind, which lessens a narrowing or makes it negative. A lone fault has no such part. r²SCAN relaxed a member in the DFT code, with plane waves and PAW, and any other functional is a single point on that structure, scaled to its own volume but for HSE06 and TASK. Against 12 measured falls of an exciton's energy at stacking faults, HSE06's narrowing had a median error of 23% (0.03 eV). It was within 15% for six of seven faults in 4H-SiC and 78% too large for the (4,1) fault, and 31 to 52% too small in GaN, ZnO and GaAs. Other boundaries' levels weren't checked. Cells half as long again moved five narrowings by 0.02 eV (14%) on average, and more than doubled 3C-SiC's, which is polar."}], "members": [{"member": "−3% of normal strain", "HSE06": -0.029, "r2SCAN": -0.03, "TASK": -0.041}, {"member": "none", "HSE06": -0.026, "r2SCAN": -0.024, "TASK": -0.027}, {"member": "+3% of normal strain", "HSE06": -0.046, "r2SCAN": -0.044, "TASK": -0.046}], "agreement": {"margin": 0.01, "all methods": {"on_each_member's_sign": {"agree": 3, "disagree": 0}, "on_each_pair's_order": {"agree": 1, "disagree": 0, "too_close_to_tell": 2}}, "r2SCAN against HSE06": {"on_each_member's_sign": {"agree": 3, "disagree": 0}, "on_each_pair's_order": {"agree": 2, "disagree": 0, "too_close_to_tell": 1}, "mean_difference": 0.001, "mean_absolute_difference_as_percent_of_the_mean_size": 5.0, "mean_absolute_difference_in_changes_between_members_as_percent_of_their_mean_size": 15.0}, "TASK against HSE06": {"on_each_member's_sign": {"agree": 3, "disagree": 0}, "on_each_pair's_order": {"agree": 1, "disagree": 0, "too_close_to_tell": 2}, "mean_difference": -0.00433, "mean_absolute_difference_as_percent_of_the_mean_size": 12.9, "mean_absolute_difference_in_changes_between_members_as_percent_of_their_mean_size": 60.0}}}]}